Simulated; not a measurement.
{"material": "bilayer ZrGeTe", "family": "van der Waals bilayers", "design": {"layer": "ZrGeTe"}, "joint": "bilayer ZrGeTe", "method": "Two layers in vacuum, at 0 K, with their atoms and lattice relaxed in r²SCAN+rVV10 (PAW, 500 eV, and 700 eV for the lattice). They are also pressed up to 1.2 Å closer and relaxed again, and the lower minimum is kept. Stiffnesses are those between the layers' centres of mass, with each plane of atoms free to move as a whole, and that for shear is the mean of two directions. The parted layers keep the joint's lattice. Where a crystal has two unlike gaps that alternate, only one is calculated. Band gaps are found on a k-mesh, where any spin–orbit shift is r²SCAN's, and any shift to HSE06 is interpolated from a mesh that may be coarser. Energies and forces have no spin–orbit coupling or dipole correction. No other stacking, magnetic order or charge-density wave is sought.", "check_against_measurements": {"summary": "Against the shear modes of few-layer graphene, hBN and 18 stacks of chalcogenides, measured by Raman scattering or pump and probe, the mean shear stiffness was 38% off in a change between two of them, and it met the check's bar only without Bi₂Te₃ (Zhao et al., 2014), which had been set aside beforehand. It was too low in every case, and by 26 to 62% in the tellurides, among them MnBi₂Te₄ (Bartram et al., 2022), the only magnet or ternary, and one crystal's softer direction was threefold off (Froehlicher et al., 2017). Against breathing modes the normal stiffness was too low in 17 of 20 crystals, and most of its error is from Bi₂Te₃ and MnBi₂Te₄, whose measurements others contradict. The gap was 0.15 Å wider on average than 26 bulk crystals' (Crystallography Open Database), or 0.08 Å without the four whose outermost atoms are pnictogens. The work of separation missed its bar, and at 0.19 J/m² off in a change did no better than predicting none.", "properties": {"shear stiffness": {"bar": "met", "least_change_taken_as_resolved": "40%"}, "normal stiffness": {"bar": "missed, with an error in a change of 76% on all 20 crystals, against a bar of 28%, and 104% for predicting no change", "least_change_taken_as_resolved": "80%"}, "gap between the layers": {"bar": "missed, with an error in a change of 0.33 Å, against a bar of 0.15, and 0.64 for predicting no change", "least_change_taken_as_resolved": "0.35 Å"}}, "failed": {"work of separation": "an error in a change of 0.19 J/m², against a bar of 0.10 and 0.19 for predicting no change"}}, "start": "The layers began as they lie in a library's structure of the crystal, which a learned potential had relaxed. Their gap began at 3.30 Å. Once relaxed, they were pressed 1.0 Å closer and relaxed again, which led to the same energy, within 0.002 J/m².", "spins": "The calculation has no spin polarisation.", "k_mesh": [14, 14], "values": {"normal_stiffness_GPa_per_nm": 40.7, "breathing_mode_per_cm": 18.2, "breathing_mode_share_of_rigid_motion": 0.99, "shear_stiffness_GPa_per_nm": 45.3, "shear_modes_per_cm": [19.1, 19.1], "gap_between_outermost_nuclei_angstrom": 2.869, "nearest_atoms": "Te–Te", "nearest_distance_angstrom": 3.91, "work_of_separation_J_per_m2": 0.479, "rigid_pull_angstrom_and_J_per_m2": [[-0.3525, 0.0431], [-0.1725, 0.0097], [0.0075, 0.0], [0.1875, 0.0095], [0.3675, 0.0327], [0.5475, 0.0642], [0.7275, 0.0996], [0.9075, 0.1363], [1.0875, 0.1723]], "one_layer_as_it_lies_in_the_joint": {"method": "r²SCAN+rVV10 without spin–orbit coupling", "band_gap_eV": 0}, "bilayer": {"method": "r²SCAN+rVV10 without spin–orbit coupling", "band_gap_eV": 0}}, "structure_before_relaxing": {"lattice_angstrom": [[3.7885, 0.0, 0.0], [0.0, 3.7885, 0.0], [0.0, 0.0, 32.4]], "symbols": ["Zr", "Te", "Ge", "Ge", "Zr", "Te", "Zr", "Te", "Ge", "Ge", "Zr", "Te"], "positions_angstrom": [[1.894, 0.0, 13.269], [0.0, 1.894, 14.549], [0.0, 0.0, 11.11], [1.894, 1.894, 11.11], [0.0, 1.894, 8.95], [1.894, 0.0, 7.67], [1.894, 0.0, 23.45], [0.0, 1.894, 24.73], [0.0, 0.0, 21.29], [1.894, 1.894, 21.29], [0.0, 1.894, 19.131], [1.894, 0.0, 17.851]], "layer": [0, 0, 0, 0, 0, 0, 1, 1, 1, 1, 1, 1]}, "structure": {"lattice_angstrom": [[3.7502, 0.0, 0.0], [0.0, 3.7502, 0.0], [0.0, 0.0, 32.4]], "symbols": ["Zr", "Te", "Ge", "Ge", "Zr", "Te", "Zr", "Te", "Ge", "Ge", "Zr", "Te"], "positions_angstrom": [[1.875, 0.0, 13.471], [0.0, 1.875, 14.762], [0.0, 0.0, 11.311], [1.875, 1.875, 11.311], [0.0, 1.875, 9.157], [1.875, 0.0, 7.819], [1.875, 0.0, 23.235], [0.0, 1.875, 24.573], [0.0, 0.0, 21.081], [1.875, 1.875, 21.081], [0.0, 1.875, 18.922], [1.875, 0.0, 17.631]], "layer": [0, 0, 0, 0, 0, 0, 1, 1, 1, 1, 1, 1]}, "run_times": ["r²SCAN+rVV10 relaxation of the lattice in the DFT code, 2 runs (12 atoms): 54 to 86 s each on 16 vCPUs (AMD EPYC).", "r²SCAN+rVV10 relaxation (12 atoms): 14 s on 16 vCPUs (Intel Xeon).", "r²SCAN+rVV10 relaxation, 2 runs (6 atoms): 97 s each on 4 vCPUs (Intel Xeon).", "r²SCAN+rVV10 single points, 7 runs (12 atoms): 15 to 358 s each on 16 vCPUs (AMD EPYC, Intel Xeon).", "r²SCAN+rVV10 band edges, 2 runs (6 to 12 atoms): 6 to 8 s each on 16 vCPUs (AMD EPYC)."]}